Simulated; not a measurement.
{"film": "amorphous In–Ga oxide (In:Ga = 2:1)", "defect": "one added H", "method": "Plane-wave PAW DFT in VASP 6.6.1, with the potentials In_d, Ga_d_GW, Zn, O and H, at 450 eV, in a periodic amorphous cell of about 72 metal atoms, made self-consistent at the one k-point (¼, ¼, ¼). Each run begins with a rough one in PBEsol, which in a charged cell gives a BRMIX warning, as it starts from neutral atoms. Every run is a single point at a structure that r²SCAN relaxed in our DFT code, in a cell that a learned potential had quenched. A defect's structure is a minimum from a search about one site. It needn't be the lowest there, nor its charge the stable one. The cell has one defect for about 100 O, and a uniform background cancels any charge. Its O are matched to the perfect film's by the least movement, which also names any vacant site, and a distance from the defect is from the nearest of that site and its H. The O K edge is the absorption of X-rays by one O's 1s electron, in the dipole approximation, as the mean of three polarisations. The cell is made self-consistent, without spin, with a whole 1s electron or half of one taken from that O and from the cell, in the meta-GGA r²SCAN or LAK. With that density held, the empty levels are found at four special k-points. A line's energy is its level, plus the cost in total energy of the whole hole in the same functional, plus one constant for each method, which puts crystalline ZnO's highest peak at 537.6 eV, the median of seven published spectra, which span 1.1 eV. Lines are Gaussians, 1 eV wide at half height, and there are no vibrations or excitations of a second electron. Everything is for 528 to 548 eV. The edge is where the cross-section first reaches 0.25 Mb, the mean energy is weighted by it, and a peak is a maximum that stands out by 3% of the highest. An initial-state shift is the depth of r²SCAN's 1s level with no hole, less the mean in the perfect cell. For that, the levels of the half of the atoms that lie furthest from the defect are aligned with the perfect cell's. The O is the hydroxyl's, or at a vacancy the one within 4 Å whose level the vacancy changes most, up or down. It's compared with the O at the same site of the perfect film. A film's spectrum would be the mean over all its O. The initial-state shifts aren't corrected for the charged defect's periodic images or background. In, Ga and Zn count as bonded to O within 2.65, 2.35 and 2.5 Å, and to H within 2.45, 2.2 and 2.25, and H to O within 1.3.", "film's_making": "The film is modelled by 8 cubic, periodic and stoichiometric cells of 180 atoms, with no surface and no hydrogen of their own. A learned potential cooled each from a melt, at 10 K/ps from 1,900 to 700 K, at no pressure. r²SCAN relaxed the cells to zero pressure, though a cube keeps a shear stress of about 1 GPa, and aged them: it put a vacancy (neutral, and +2) or a proton at each O, or a hydride beside each metal atom, relaxed, undid that and relaxed again, and kept any form that was over 0.04 eV lower with no O–O or metal–metal bond. A wider search can still find lower ones. A sputtered or ALD film isn't made so, and its structure may differ.", "known_errors": "At three sites in r²SCAN with a whole hole, a 3×3×3 mesh in place of the four k-points changed the cross-section by 1% on average, and moved the edge and peaks by at most 0.1 eV, though a faint peak can come or go. No larger cell was tried, and no second code has repeated a spectrum.", "lab_check": "Six measured peaks of crystalline β-Ga₂O₃, In₂O₃ and Mg(OH)₂ were compared with our nearest ones. On the scale that we had fixed beforehand, from the highest peaks of ZnO and MgO, r²SCAN's with a whole hole were 1.0 eV off on average, or 30% of the peaks' spacing, which misses our bar of 15%. That matched different peaks of MgO, so after seeing the spectra we set the scale here on ZnO alone. On it the miss is 0.5 eV (15%) with a whole hole in either functional, which is no fresh test. Half a hole does as well on the oxides, but gives no separate first peak in the hydroxide. The heights weren't checked, and we found no measured spectrum of a film like these or of a defect.", "series": "O K edges: added H atoms in amorphous In–Ga oxide (In:Ga = 2:1)", "cell": {"name": "cell 5, site 170, from a later search", "atoms_with_no_defect": "In48 Ga24 O108", "side_Å": 13.2, "film's_density_g/cm³": 6.44}, "charge": "+1", "hydrogen_is": "a hydroxyl", "atoms_within_4_Å_of_the_defect_or_described_below,_by_their_numbers_in_this_cell,_xyz_in_Å": "H 180: 0.00 0.00 0.00; O 170: -0.10 -0.98 -0.05; O 81: -0.45 1.80 -0.15; Ga 68: -1.74 -1.65 0.65; In 9: 1.63 -2.10 -0.29; In 21: -2.32 1.24 -1.08; O 112: 2.13 1.01 -1.73; O 163: -0.95 1.02 -2.67; O 95: -2.94 -0.62 -0.37; O 113: 2.78 -0.87 0.94; O 129: -2.07 -0.54 2.21; Ga 60: 2.07 0.17 2.33; In 0: 0.58 2.45 -1.87; O 138: 0.72 -1.01 2.98; O 142: 0.77 1.66 2.78; In 27: -0.64 2.93 1.57; O 109: -1.73 -3.21 -0.42; Ga 70: -0.68 -0.55 -3.59; In 28: -0.78 0.44 3.70; O 91: 0.99 -1.38 -3.43; In 14: 3.36 1.94 -0.36; O 116: 3.07 1.78 1.72; O 84: -2.12 2.01 2.69", "about_this_form": ["The film doesn't go back once this defect is undone, so its changes include a lasting rearrangement."], "O": "atom 170", "is": "a hydroxyl's O", "neighbours_(and_how_many_O_each_metal_has)": "Ga at 1.90 Å (5 O), In at 2.08 Å (5 O); H at 0.987 Å", "from_the_defect_Å": 0.99, "in_the_perfect_film": "Ga at 1.92 Å (5 O), Ga at 1.94 Å (4 O), In at 2.06 Å (5 O)", "moved_from_there_Å": 0.51, "initial-state_shift_in_r²SCAN_eV": 0.99, "of_which_the_change_from_the_perfect_film_eV": 0.71, "absorption_in_the_perfect_film": {"cross-section_in_Mb_at_every_0.5_eV_from_528_eV": {"r²SCAN, whole hole": "0.00 0.00 0.00 0.00 0.00 0.02 0.07 0.15 0.27 0.44 0.62 0.86 1.19 1.14 0.87 0.68 0.60 0.71 0.85 0.85 0.72 0.63 0.63 0.61 0.59 0.53 0.50 0.48 0.42 0.37 0.33 0.31 0.30 0.30 0.31 0.34 0.36 0.36 0.35 0.37 0.40", "r²SCAN, half a hole": "0.00 0.00 0.00 0.00 0.01 0.04 0.08 0.16 0.29 0.44 0.54 0.70 0.92 1.09 1.09 0.86 0.78 0.92 1.03 0.98 0.88 0.83 0.81 0.79 0.74 0.66 0.63 0.61 0.56 0.50 0.44 0.39 0.37 0.37 0.38 0.40 0.40 0.39 0.39 0.41 0.44", "LAK, whole hole": "0.00 0.00 0.00 0.00 0.00 0.02 0.08 0.16 0.28 0.44 0.63 0.88 1.18 1.08 0.83 0.68 0.62 0.70 0.81 0.81 0.68 0.60 0.60 0.58 0.55 0.51 0.48 0.47 0.42 0.36 0.33 0.30 0.29 0.29 0.30 0.33 0.35 0.35 0.35 0.37 0.40"}, "peaks_in_eV_(and_Mb)": {"r²SCAN, whole hole": "534.2 (1.23), 537.2 (0.88)", "r²SCAN, half a hole": "534.7 (1.13), 537.1 (1.03)", "LAK, whole hole": "534.1 (1.20), 537.2 (0.83)"}, "edge_eV": {"r²SCAN, whole hole": 531.92, "r²SCAN, half a hole": 531.88, "LAK, whole hole": 531.88}, "mean_energy_eV": {"r²SCAN, whole hole": 538.45, "r²SCAN, half a hole": 538.74, "LAK, whole hole": 538.41}}, "absorption_with_the_defect": {"cross-section_in_Mb_at_every_0.5_eV_from_528_eV": {"r²SCAN, whole hole": "0.00 0.00 0.00 0.00 0.00 0.00 0.00 0.00 0.02 0.06 0.13 0.23 0.34 0.42 0.53 0.79 1.05 1.10 1.01 0.95 1.03 1.20 1.30 1.18 0.89 0.65 0.61 0.61 0.55 0.50 0.46 0.41 0.39 0.35 0.31 0.29 0.30 0.35 0.39 0.37 0.35", "r²SCAN, half a hole": "0.00 0.00 0.00 0.00 0.00 0.00 0.00 0.01 0.03 0.07 0.13 0.24 0.35 0.39 0.40 0.50 0.70 0.83 0.79 0.76 0.85 0.98 1.07 1.24 1.41 1.25 1.04 0.92 0.84 0.75 0.66 0.64 0.57 0.46 0.39 0.37 0.41 0.47 0.45 0.41 0.38", "LAK, whole hole": "0.00 0.00 0.00 0.00 0.00 0.00 0.00 0.00 0.01 0.06 0.12 0.21 0.32 0.43 0.56 0.83 1.10 1.12 1.00 0.93 1.01 1.17 1.25 1.13 0.85 0.63 0.57 0.58 0.54 0.49 0.46 0.42 0.39 0.36 0.31 0.30 0.29 0.32 0.38 0.38 0.35"}, "peaks_in_eV_(and_Mb)": {"r²SCAN, whole hole": "536.4 (1.11), 539.0 (1.30), 547.0 (0.39)", "r²SCAN, half a hole": "536.6 (0.84), 540.0 (1.41), 546.6 (0.47)", "LAK, whole hole": "536.3 (1.14), 539.0 (1.25)"}, "edge_eV": {"r²SCAN, whole hole": 533.59, "r²SCAN, half a hole": 533.54, "LAK, whole hole": 533.68}, "mean_energy_eV": {"r²SCAN, whole hole": 539.56, "r²SCAN, half a hole": 540.29, "LAK, whole hole": 539.53}}, "change_from_the_perfect_film_eV": {"edge": {"r²SCAN, whole hole": 1.67, "r²SCAN, half a hole": 1.66, "LAK, whole hole": 1.8}, "mean energy": {"r²SCAN, whole hole": 1.11, "r²SCAN, half a hole": 1.55, "LAK, whole hole": 1.12}}, "run_times": ["r²SCAN ground state, with core levels and field gradients, in VASP, 2 runs (180 to 181 atoms): 672 to 742 s each on 16 vCPUs (AMD EPYC).", "r²SCAN single point with a core hole, and its absorption at that density, in VASP, 2 runs (180 to 181 atoms): 1,585 to 3,232 s each on 16 vCPUs (AMD EPYC, Intel Xeon).", "r²SCAN single point with half a core hole, and its absorption at that density, in VASP, 2 runs (180 to 181 atoms): 3,126 to 3,407 s each on 16 vCPUs (AMD EPYC, Intel Xeon).", "LAK single point with a core hole, and its absorption at that density, in VASP, 2 runs (180 to 181 atoms): 3,139 to 3,859 s each on 16 vCPUs (AMD EPYC).", "LAK ground state, with core levels and field gradients, in VASP, 2 runs (180 to 181 atoms): 830 to 1,125 s each on 16 vCPUs (AMD EPYC)."]}